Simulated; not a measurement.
{"title": "SiH₃(g) + H* → SiH₄(g), at a surface C atom on H-covered diamond(110)", "sort": "abstraction by a radical", "process": "epitaxy on diamond from the vapour, or its doping, pretreatment or contamination", "equation": "SiH₃(g) + H* → SiH₄(g)", "surface": "H-covered diamond(110): unreconstructed. Each dangling bond bears H. The site is a surface C atom. In the equation, * marks a group on the surface.", "molecules": ["the silyl radical"], "series": [{"series": "abstraction by a radical, as the crystal changes (reaction: SiH₃(g) + H* → SiH₄(g); face: (110); cover of the other sites: H)", "what_changes": "the crystal", "here": "diamond, at a surface C atom"}, {"series": "abstraction by a radical, as the reaction changes (crystal: diamond; face: (110); cover of the other sites: H; at a surface C atom)", "what_changes": "the reaction", "here": "SiH₃(g) + H* → SiH₄(g)"}, {"series": "abstraction by a radical, as the face changes (reaction: SiH₃(g) + H* → SiH₄(g); crystal: diamond; cover of the other sites: H; at a surface C atom)", "what_changes": "the face", "here": "(110)"}], "method": {"slab": "The slab has 4 atomic layers, and was built at the bulk's r²SCAN+rVV10 lattice constants. Its lowest layer is held, as is the underside's ending of H. The top's reconstruction and cover were chosen, and weren't tested against others. For this record DFT relaxed all but the 48 held atoms of the slab's 144 (C₉₆H₄₈), in a periodic cell of 10.06 by 10.67 Å at 90° (1.07 nm²) that is 22.5 Å high.", "dft": "Plane-wave PAW DFT in our DFT code, with a cutoff of 510 eV (around which the plane waves fade out), a 2×2 mesh of k-points shifted from Γ by 0.5 and 0.5 of a step, Gaussian smearing of 0.02 eV and a dipole correction. Each gas is one molecule in a box, at the same cutoff. Structures were converged on r²SCAN+rVV10's own forces, to 0.03 eV/Å unless a doubt says otherwise, by our optimiser, in which a learned potential only chooses the next point. Each energy is then a single point with a search for lower electronic states, magnetic ones included. The values in HSE06-D3(BJ), rev-vdW-DF2 and RPBE are such single points on r²SCAN+rVV10's structures, and not those methods' own minima or saddles. RPBE has no dispersion term, so can put a state that dispersion binds, as it does a large adsorbed molecule, far too high.", "search": "Paths were searched with the potential PET-MAD (PET-MAD-S 1.6, learned from r²SCAN without spin), with D3(BJ) added. From 1 choice of reacting atoms it relaxed 106 poses with the bonds half made, tried to climb from 12 of them to saddles, and drove the bonds from 10 other starts, and found 9 paths, repeats included. One of the lowest paths was then tried in DFT. Each saddle has a negative curvature in DFT, and was followed down on both sides. A lower path, or another reaction altogether, may exist. Any barrier between the gas and the path's start wasn't searched for in DFT.", "clusters": "A value “on a cluster” is the slab's in HSE06-D3(BJ), plus the named method's less HSE06-D3(BJ)'s on C4H13Si, which is cut from each structure around the reacting atoms, with H on its 7 cut bonds. A gas is its own cluster. Those runs are our DFT code's, all-electron and scalar-relativistic, with the functionals in x2c-TZVPPall with added diffuse functions, and with no counterpoise correction. CCSD(T) is on restricted Hartree–Fock orbitals, with a frozen core and frozen natural orbitals, in x2c-TZVPPall, and MP2 adds the step to x2c-QZVPPall with diffuse functions, without extrapolating. Whatever the cluster leaves out, such as most of a molecule's binding by dispersion, stays the hybrid's. As a test of the cut, the change from r²SCAN+rVV10 to HSE06-D3(BJ) in the barrier differs by 0.02 eV between cluster and slab, or 4% of that value.", "zero_point_terms": "They are harmonic, from the vibrations of 11 atoms at and around the reacting bonds, with all the others held. Each is for r²SCAN+rVV10's own states, and needn't suit a method whose value is between others.", "warnings": "The optimiser's points go through the program's interface for dynamics, which can warn of a trajectory's energy whenever the search jumps to an unrelated structure. A real change of electronic state at a given structure shows against its single point, and is then listed as a doubt."}, "known_errors": ["This sort of step missed our check against measurements. Against 3 measured activation energies for an H atom to take hydrogen from silicon or diamond, with zero-point terms added and the lowest of our mechanisms for each, r²SCAN+rVV10 was off by 0.15 eV on average (131% of their mean size), and too low in each. Most of that error is diamond's, as silicon has almost no barrier.", "In 94 random steps of this kind, a second search with two to four times the tries found a path more than 0.1 eV lower, or one with no barrier, in 6, where barriers averaged 1.0 eV. Six slower ones hadn't ended, and neither search can find a mechanism that wasn't among its routes.", "On our structures, mostly of non-metals, VASP's single points repeated 133 of r²SCAN+rVV10's barriers to 0.008 eV on average (1% of their mean size), and 159 reaction energies to 0.012 eV (1%). A finer k-mesh moved such values by under 0.01 eV on average (under 1%), and by 0.17 eV at most.", "Energies are electronic ones, extrapolated to no smearing, with no zero-point, thermal or entropy terms and no spin–orbit coupling. They hold for this slab and coverage, and the slab's size wasn't varied for this case."], "reacting_bonds": {"site_and_mechanism": "the radical bonds to the H atom", "bonds_to_form": ["Si145–H143"], "bonds_to_break": ["C11–H143"]}, "outcome": "One saddle was found on the path.", "values": [{"quantity": "barrier", "definition": "The energy of the saddle less that of the path's start.", "eV": {"r²SCAN+rVV10": 0.51, "CCSD(T) on a cluster": 0.77, "HSE06-D3(BJ)": 0.6, "rev-vdW-DF2": 0.47, "RPBE": 0.55, "ωB97M-V on a cluster": 0.71}, "agreement": "The slab's 3 methods with dispersion span 0.13 eV, or 25% of r²SCAN+rVV10's value.", "zero_point_term_to_add_eV": {"r²SCAN+rVV10": -0.17}}, {"quantity": "saddle's energy from the gas", "definition": "The energy of the saddle less that of the reactants apart. It's negative where the saddle lies below the gas's level.", "eV": {"r²SCAN+rVV10": 0.28, "CCSD(T) on a cluster": 0.51, "HSE06-D3(BJ)": 0.32, "rev-vdW-DF2": 0.24, "RPBE": 0.66, "ωB97M-V on a cluster": 0.45}, "agreement": "The slab's 3 methods with dispersion agree on the sign, and span 0.08 eV, or 29% of r²SCAN+rVV10's value. RPBE, without dispersion, has the same sign as r²SCAN+rVV10.", "zero_point_term_to_add_eV": {"r²SCAN+rVV10": -0.14}}, {"quantity": "reverse barrier", "definition": "The energy of the saddle less that of the path's end.", "eV": {"r²SCAN+rVV10": 0.34, "CCSD(T) on a cluster": 0.49, "HSE06-D3(BJ)": 0.33, "rev-vdW-DF2": 0.26, "RPBE": 0.41, "ωB97M-V on a cluster": 0.49}, "agreement": "The slab's 3 methods with dispersion span 0.08 eV, or 24% of r²SCAN+rVV10's value.", "zero_point_term_to_add_eV": {"r²SCAN+rVV10": -0.09}}, {"quantity": "largest rise", "definition": "Each method's own largest rise from one state to a later one, between the reactants and the products, among the states that it calculated. In r²SCAN+rVV10 it's from the path's start to the saddle.", "eV": {"r²SCAN+rVV10": 0.51, "CCSD(T) on a cluster": 0.77, "HSE06-D3(BJ)": 0.6, "rev-vdW-DF2": 0.47, "RPBE": 0.66, "ωB97M-V on a cluster": 0.71}, "agreement": "The slab's 3 methods with dispersion span 0.13 eV, or 25% of r²SCAN+rVV10's value.", "zero_point_term_to_add_eV": {"r²SCAN+rVV10": -0.17}}, {"quantity": "adsorption energy", "definition": "The energy of the path's start less that of the reactants apart. It's negative where the gas binds, before it reacts. Only places near the reacting sites were searched.", "eV": {"r²SCAN+rVV10": -0.23, "CCSD(T) on a cluster": -0.26, "HSE06-D3(BJ)": -0.28, "rev-vdW-DF2": -0.23, "RPBE": 0.11, "ωB97M-V on a cluster": -0.25}, "agreement": "The slab's 3 methods with dispersion agree on the sign, and span 0.05 eV, or 22% of r²SCAN+rVV10's value. RPBE, without dispersion, has the opposite sign to r²SCAN+rVV10.", "zero_point_term_to_add_eV": {"r²SCAN+rVV10": 0.03}}, {"quantity": "reaction energy", "definition": "The energy of the products apart less that of the reactants apart. It's negative where the step releases energy. The surface after was relaxed from this path's end, and may not be in its lowest form.", "eV": {"r²SCAN+rVV10": 0.19, "CCSD(T) on a cluster": 0.31, "HSE06-D3(BJ)": 0.29, "rev-vdW-DF2": 0.23, "RPBE": 0.12, "ωB97M-V on a cluster": 0.26}, "agreement": "The slab's 3 methods with dispersion agree on the sign, and span 0.10 eV, or 53% of r²SCAN+rVV10's value. RPBE, without dispersion, has the same sign as r²SCAN+rVV10.", "zero_point_term_to_add_eV": {"r²SCAN+rVV10": -0.08}}, {"quantity": "reaction energy before anything leaves", "definition": "The energy of the path's end less that of the reactants apart.", "eV": {"r²SCAN+rVV10": -0.06, "CCSD(T) on a cluster": 0.03, "HSE06-D3(BJ)": -0.01, "rev-vdW-DF2": -0.02, "RPBE": 0.25, "ωB97M-V on a cluster": -0.04}, "agreement": "The slab's 3 methods with dispersion agree on the sign, and span 0.05 eV. RPBE, without dispersion, has the opposite sign to r²SCAN+rVV10.", "zero_point_term_to_add_eV": {"r²SCAN+rVV10": -0.05}}, {"quantity": "desorption energy of what leaves", "definition": "The energy of the products apart less that of the path's end. It includes the surface's relaxation afterwards, and no barrier to it was searched for.", "eV": {"r²SCAN+rVV10": 0.25, "CCSD(T) on a cluster": 0.29, "HSE06-D3(BJ)": 0.3, "rev-vdW-DF2": 0.25, "RPBE": -0.13, "ωB97M-V on a cluster": 0.3}, "agreement": "The slab's 3 methods with dispersion agree on the sign, and span 0.05 eV, or 20% of r²SCAN+rVV10's value. RPBE, without dispersion, has the opposite sign to r²SCAN+rVV10.", "zero_point_term_to_add_eV": {"r²SCAN+rVV10": -0.04}}], "rate_constants": {"about": "log₁₀ of rates in s⁻¹ over one saddle at one site, by harmonic transition-state theory. Each takes its method's energies, and r²SCAN+rVV10's quantum vibrations of the atoms that the zero-point terms cover, with those under 50 cm⁻¹ raised to that. The spread is that of the methods with dispersion. It isn't the whole error, since tunnelling, other paths, anharmonic motion and the other atoms' entropy are left out. None is given where a barrier is too low for the theory, or from a molecule that the method binds by under 3kT. They haven't been checked against measurements, and aren't rates of growth or etching.", "tables": [{"of": "From the gas over the saddle. It's for a free site and an ideal gas at 1 Torr, and holds while adsorbed molecules mostly desorb again. None is given where they would mostly fill the site.", "rates": [{"celsius": 700, "log10_per_second": {"r²SCAN+rVV10": 3.1, "CCSD(T) on a cluster": 1.9, "HSE06-D3(BJ)": 2.9, "rev-vdW-DF2": 3.3, "RPBE": 1.2, "ωB97M-V on a cluster": 2.2}, "spread_in_decades": 1.4}, {"celsius": 900, "log10_per_second": {"r²SCAN+rVV10": 3.4, "CCSD(T) on a cluster": 2.4, "HSE06-D3(BJ)": 3.3, "rev-vdW-DF2": 3.6, "RPBE": 1.8, "ωB97M-V on a cluster": 2.7}, "spread_in_decades": 1.2}, {"celsius": 1100, "log10_per_second": {"r²SCAN+rVV10": 3.7, "CCSD(T) on a cluster": 2.8, "HSE06-D3(BJ)": 3.6, "rev-vdW-DF2": 3.8, "RPBE": 2.3, "ωB97M-V on a cluster": 3.1}, "spread_in_decades": 1.0}]}, {"of": "Backwards from the path's end over the saddle. The molecule can desorb instead, so this doesn't rank gases by how readily they react.", "rates": [{"celsius": 700, "log10_per_second": {"r²SCAN+rVV10": null, "CCSD(T) on a cluster": null, "HSE06-D3(BJ)": 11.3, "rev-vdW-DF2": null, "RPBE": null, "ωB97M-V on a cluster": 10.5}}]}]}, "notes": ["Where two minima follow each other on the path, the saddle between them wasn't located. They can differ in conformation or in bonding."], "states": {"about": "All of these are r²SCAN+rVV10's, unless a key names another method. An atom's number is its place in the cell, and a bonded neighbour is any atom within about 1.3 times the sum of the covalent radii, which at a saddle can be a mere contact. Energies count from the surface before the step, with any arriving gas far away. An imaginary wavenumber is from DFT's curvature along a direction that the optimiser's model gave, so its size is a lower limit. Stiff vibrations are the harmonic ones above 1300 cm⁻¹, of the atoms around the reacting bonds alone. Atoms' moments are Hirshfeld's. A slab's gap and edges are those of the whole thin slab at its k-points, surface states and underside included, so they aren't the material's own. Those points omit Γ, so they can overstate even the slab's gap, and serve only to compare states. Where a molecule has no bound empty level, its LUMO is a state of its box. The dipole is the whole cell's, and is positive where its positive end is on top.", "in_order": [{"state": "the surface before the step", "is": "a minimum", "lengths_Å": {"C11–H143": 1.09}, "stiff_vibrations_per_cm": [1311, 1316, 1361, 1393, 3021, 3028, 3038], "bonded_neighbours_Å": {"C11": "H143 1.09, C6 1.52, C7 1.52, C35 1.53", "H143": "C11 1.09"}, "bader_charges_e": {"C11": 0.04, "H143": -0.04}, "gap_eV": {"r²SCAN+rVV10": 3.34, "HSE06-D3(BJ)": 3.82}, "band_edges_from_the_vacuum_eV": {"r²SCAN+rVV10": {"highest_filled": -4.0, "lowest_empty": -0.66}, "HSE06-D3(BJ)": {"highest_filled": -4.49, "lowest_empty": -0.67}}, "dipole_e_Å": -0.02}, {"state": "the arriving gas", "is": "a molecule of SiH₃", "stiff_vibrations_per_cm": [2203, 2240, 2241], "bonded_neighbours_Å": {"Si145": "H148 1.48, H146 1.48, H147 1.48"}, "bader_charges_e": {"Si145": 2.07}, "moments_muB": {"molecule": 1.0, "Si145": 0.86}, "homo_lumo_gap_eV": {"r²SCAN+rVV10": 2.72, "HSE06-D3(BJ)": 3.07}}, {"state": "the path's start", "is": "a minimum", "energy_eV": -0.23, "lengths_Å": {"Si145–H143": 3.46, "C11–H143": 1.09}, "bonded_neighbours_Å": {"C11": "H143 1.09, C7 1.52, C6 1.52, C35 1.53", "H143": "C11 1.09", "Si145": "H146 1.48, H147 1.48, H148 1.48"}, "bader_charges_e": {"C11": 0.04, "H143": -0.04, "Si145": 2.07, "sum over the atoms from the gas": 0.01}, "moments_muB": {"cell": 1.0, "Si145": 0.78}, "gap_eV": {"r²SCAN+rVV10": 1.03, "HSE06-D3(BJ)": 1.61}, "dipole_e_Å": -0.06}, {"state": "intermediate 1", "is": "a minimum", "energy_eV": -0.22, "lengths_Å": {"Si145–H143": 2.7, "C11–H143": 1.1}}, {"state": "the saddle", "is": "a saddle", "energy_eV": 0.28, "lengths_Å": {"Si145–H143": 1.67, "C11–H143": 1.51}, "angles_deg": {"C11–H143–Si145": 166}, "imaginary_wavenumber_per_cm": 1041, "stiff_vibrations_per_cm": [1338, 1368, 2180, 2193, 2197, 3018, 3026], "bonded_neighbours_Å": {"C11": "C7 1.50, C6 1.50, C35 1.51", "H143": "Si145 1.67", "Si145": "H147 1.49, H146 1.49, H148 1.49, H143 1.67"}, "bader_charges_e": {"C11": -0.08, "H143": -0.39, "Si145": 2.44}, "moments_muB": {"cell": 1.0, "C11": 0.37, "Si145": 0.26}, "gap_eV": {"r²SCAN+rVV10": 1.49, "HSE06-D3(BJ)": 2.08}, "dipole_e_Å": -0.32}, {"state": "intermediate 2", "is": "a minimum", "energy_eV": -0.06, "lengths_Å": {"Si145–H143": 1.48, "C11–H143": 3.27}}, {"state": "the path's end", "is": "a minimum", "energy_eV": -0.06, "lengths_Å": {"Si145–H143": 1.48, "C11–H143": 3.38}, "stiff_vibrations_per_cm": [1349, 1357, 2221, 2228, 2234, 2237, 3040, 3042], "bonded_neighbours_Å": {"C11": "C6 1.49, C7 1.49, C35 1.49", "H143": "Si145 1.48", "Si145": "H147 1.48, H143 1.48, H146 1.48, H148 1.48"}, "bader_charges_e": {"C11": -0.09, "H143": -0.69, "Si145": 2.76}, "moments_muB": {"cell": 1.0, "C11": 0.56}, "gap_eV": {"r²SCAN+rVV10": 2.18, "HSE06-D3(BJ)": 2.91}, "dipole_e_Å": -0.14}, {"state": "the surface after the step", "is": "a minimum", "stiff_vibrations_per_cm": [1349, 1356, 3030, 3032], "bonded_neighbours_Å": {"C11": "C6 1.49, C7 1.49, C35 1.49"}, "bader_charges_e": {"C11": -0.08}, "moments_muB": {"cell": 1.0, "C11": 0.58}, "gap_eV": {"r²SCAN+rVV10": 2.33, "HSE06-D3(BJ)": 3.05}, "band_edges_from_the_vacuum_eV": {"r²SCAN+rVV10": {"highest_filled": -3.55, "lowest_empty": -1.22}, "HSE06-D3(BJ)": {"highest_filled": -3.99, "lowest_empty": -0.95}}, "dipole_e_Å": -0.08}, {"state": "the leaving gas", "is": "a molecule of SiH₄", "lengths_Å": {"Si145–H143": 1.48}, "stiff_vibrations_per_cm": [2237, 2242, 2243, 2243], "bonded_neighbours_Å": {"H143": "Si145 1.48", "Si145": "H147 1.48, H143 1.48, H146 1.48, H148 1.48"}, "bader_charges_e": {"H143": -0.69, "Si145": 2.77}, "homo_lumo_gap_eV": {"r²SCAN+rVV10": 8.81, "HSE06-D3(BJ)": 9.02}}]}, "structures": {"about": "Positions in Å of the reacting groups and the atoms that hold them, with the vacuum along +z. The slab is periodic in its plane, so two bonded atoms may be printed a cell apart. The minima and saddles are r²SCAN+rVV10's.", "the path's start": "C6 3.77 2.69 10.62; C7 6.29 2.69 10.62; C11 5.03 3.54 10.62; C35 5.03 4.45 9.39; H143 5.03 4.14 11.54; Si145 5.05 6.40 14.15; H146 5.06 6.01 15.58; H147 3.81 7.15 13.81; H148 6.26 7.18 13.80", "the saddle": "C6 3.78 2.69 10.62; C7 6.29 2.69 10.62; C11 5.03 3.51 10.56; C35 5.03 4.46 9.39; H143 5.04 4.03 11.97; Si145 5.04 4.21 13.63; H146 5.40 2.93 14.30; H147 3.69 4.63 14.11; H148 6.02 5.25 14.05", "the path's end": "C6 3.78 2.71 10.63; C7 6.28 2.71 10.63; C11 5.03 3.51 10.54; C35 5.03 4.46 9.39; H143 6.27 4.40 13.55; Si145 5.05 3.73 14.06; H146 5.03 2.31 13.65; H147 3.84 4.43 13.56; H148 5.06 3.79 15.55"}, "run_times": ["relaxations with the learned potential PET-MAD and D3(BJ) (144 atoms): 35 s on 8 vCPUs (AMD EPYC).", "search for the step's paths with the learned potential PET-MAD and D3(BJ) (148 atoms): 2,031 s on 16 vCPUs (AMD EPYC).", "r²SCAN+rVV10 relaxation in our DFT code, with the learned potential PET-MAD choosing the steps, 5 runs (143 to 148 atoms): 58 to 169 s each on 16 vCPUs (AMD EPYC, Intel Xeon).", "r²SCAN+rVV10 single point in our DFT code, with a search for lower electronic states, 10 runs (143 to 148 atoms): 55 to 361 s each on 16 vCPUs (AMD EPYC, AMD EPYC 9755, Intel Xeon 6975P-C, Intel Xeon Platinum 8259CL, Intel Xeon Platinum 8488C).", "r²SCAN+rVV10 relaxation of a molecule in our DFT code, with the learned potential PET-MAD choosing the steps, 2 runs (4 to 5 atoms): 16 to 36 s each on 8 vCPUs (AMD EPYC, Intel Xeon).", "r²SCAN+rVV10 single point of a molecule in our DFT code, with a search for lower electronic states, 2 runs (4 to 5 atoms): 18 to 25 s each on 8 vCPUs (AMD EPYC, Intel Xeon).", "r²SCAN+rVV10 search for saddles and their ends in our DFT code, with the learned potential PET-MAD choosing the steps (148 atoms): 3,422 s on 16 vCPUs (Intel Xeon).", "rev-vdW-DF2 single point of a molecule in our DFT code, with a search for lower electronic states, 2 runs (4 to 5 atoms): 13 to 16 s each on 8 vCPUs (AMD EPYC, Intel Xeon).", "RPBE single point of a molecule in our DFT code, with a search for lower electronic states, 2 runs (4 to 5 atoms): 8 to 9 s each on 8 vCPUs (AMD EPYC, Intel Xeon).", "HSE06-D3(BJ) single point of a molecule in our DFT code, with a search for lower electronic states, 2 runs (4 to 5 atoms): 10 to 17 s each on 8 vCPUs (AMD EPYC, AMD EPYC 9755).", "rev-vdW-DF2 single point in our DFT code, with a search for lower electronic states (144 atoms): 75 s on 16 vCPUs (Intel Xeon 6975P-C).", "RPBE single point in our DFT code, with a search for lower electronic states (144 atoms): 64 s on 16 vCPUs (Intel Xeon 6975P-C).", "HSE06-D3(BJ) single point in our DFT code, with a search for lower electronic states (144 atoms): 19 s on one H100.", "rev-vdW-DF2 single points on 4 structures in our DFT code, with a search for lower electronic states (148 atoms): 742 s on 16 vCPUs (Intel Xeon Platinum 8488C).", "RPBE single points on 4 structures in our DFT code, with a search for lower electronic states (148 atoms): 306 s on 16 vCPUs (Intel Xeon).", "HSE06-D3(BJ) single points on 4 structures in our DFT code, with a search for lower electronic states (148 atoms): 67 s on one H100.", "r²SCAN+rVV10 force constants by finite differences in our DFT code, 5 runs (143 to 148 atoms): 437 to 1,514 s each on 16 vCPUs (AMD EPYC, Intel Xeon 6975P-C).", "r²SCAN+rVV10 force constants by finite differences in our DFT code, 2 runs (4 to 5 atoms): 76 to 109 s each on 8 vCPUs (AMD EPYC, Intel Xeon).", "single points of a molecule or a capped cluster in HSE06-D3(BJ), ωB97M-V, r²SCAN+rVV10, in a triple-zeta basis, in our DFT code, 7 runs (4 to 18 atoms): 4 to 30 s each on 8 vCPUs (AMD EPYC, Intel Xeon).", "CCSD(T) of a molecule or a capped cluster in a triple-zeta basis, with MP2 in a quadruple-zeta one, in our DFT code, 7 runs (4 to 18 atoms): 4 to 589 s each on 8 vCPUs (AMD EPYC, Intel Xeon)."]}